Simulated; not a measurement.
{"material": "amorphous SiO₂/largely crystalline HfO₂ with an oxide layer of Hg, at 3.6×10¹⁴ cations/cm²", "family": "thinner and thicker dipole layers between amorphous silica and largely crystalline hafnia", "design": {"dopant": "Hg", "codopant": null, "share": 50, "cations": 4}, "added_cations_1e14_per_cm2": {"Hg": 3.63}, "method": "Learned potentials made this structure. NEP89 quenched the two films, and PET-MAD relaxed them, and then, with every mass set to 25 u, melted the middle of the stack at 5000 K, held it at 3200 K for 4.5 ps, cooled it to 1400 K in 9 ps and then to 100 K, and relaxed it. r²SCAN at 500 eV (PAW, Γ point, dipole correction) then relaxed it for up to 12 steps, towards 0.12 eV/Å. Atoms tagged 0 stayed where the potentials put them, and those tagged 2 moved as one body. The undoped stacks' and crystalline oxides' values were calculated beforehand in the DFT code, with the same PAW files. A threshold shift is the vacuum step of a blank, which is the same stack with a layer of HfO₂, less this stack's. The blank's layer has as many cations as this one. What HSE06 adds to the blank is taken from a blank with eight. No cell was tested for whether bonds still join the silica to the hafnia.", "check_against_measurements": "At this dose the method failed its check. With La, Al and Y, mean shifts from the blank were 0.165 V off, where predicting no shift gives 0.166, though the three came out in the measured order. From the stack with no layer, which wasn't the check's zero, they were 0.05 V off. The measured values were interpolated or scaled from other doses, and the other elements and quantities are unchecked at this one. No measured shift was compared for Hg.", "limits": "There is no silicon channel, gate metal or fixed charge, and the layer was put at the interface by hand. The potentials have no explicit long-range electrostatics. PET-MAD's energies favour large dipoles more than r²SCAN's do, so it probably exaggerates differences between layers. The slab's free faces can set its gap. The melt's height is fixed by an assumed volume for each oxide, which the added thickness mostly repeats.", "note": "This is one small glass. Its step scatters from glass to glass by 0.6 to 1.2 V, depending on the layer, so only the mean of many is a prediction. A state's shares are as the DFT code divides it among the atoms, and another division would give other shares.", "zero_of_the_shifts": "The blank only adds HfO₂ to HfO₂, which should shift nothing, yet its vacuum step lies 0.21 ± 0.05 V from that of the stack with no layer, for an unknown cause. So the zero of these shifts is unsure by about that much, and those from the blank were mostly more negative than the measured ones.", "threshold_shift_of_all_cells_V": {"mean": -0.625, "standard_error": 0.087, "cells": 96, "mean_from_the_stack_with_no_layer": -0.365}, "r2SCAN": {"vacuum_step_hafnia_less_silica_eV": -2.371, "slab_gap_eV": 2.1, "highest_filled_state_shares": {"O": 0.93, "Si": 0.07, "Hf": 0.0, "Hg": 0.0}, "lowest_empty_state_shares": {"O": 0.49, "Si": 0.02, "Hf": 0.06, "Hg": 0.43}, "threshold_shift_V": 0.124, "largest_force_left_eV_per_angstrom": 0.561, "dopants": {"Hg": {"effective_coordination_number": 2.55, "oxygen_bond_angstrom": 2.107, "share_of_its_oxygens_on_Si": 0.5, "share_of_its_oxygens_on_Hf": 0.83}}, "Si_O_Si_bridges": 40, "oxygens_on_one_Si": 16, "O_O_bonds": 0}, "structure_from_the_learned_potentials": {"cell_angstrom": [10.5, 10.5, 28.0], "elements": "O O O O Si Si O Si Si Si Si O O Si O O O O Si O O O Si O O O Si Si O Si Si Si Si O O O O Si O O O Si O Si O O O O Si O O O O O O Si Si O Si O O O O O Si O O O O Si O O Hf O O O O O O O O O O O O O O Hf O Hf O Hf O O Hf O O O O O Hf Hf O Hf O O O O O Hf O Hf Hf Hf O Hf O Hf O Hf O O O O O O Hf Hf Hf O Hf O O O Hf Hf Hf O O O O Hf Hf O O Hg O O Hg O Hg Hg", "tags": "11100110101111110100100100100100010101110111101110000011010011101010010111211112112221122211221212112121222222211222121212121112221211212112111211111111", "positions_angstrom": [[2.375, 2.443, 12.301], [5.485, 2.444, 16.031], [2.018, 8.52, 11.546], [1.158, 9.436, 7.4], [10.282, 9.322, 8.206], [7.081, 6.883, 12.086], [0.829, 1.556, 14.475], [3.871, 9.848, 6.714], [1.445, 1.983, 11.027], [7.702, 5.45, 6.665], [3.556, 0.362, 9.541], [3.496, 6.988, 10.187], [1.069, 3.424, 10.488], [6.757, 2.511, 17.015], [4.041, 8.994, 13.263], [9.34, 3.651, 13.245], [6.388, 6.367, 6.466], [3.043, 6.492, 12.753], [8.786, 3.986, 9.058], [4.925, 8.612, 6.544], [10.152, 4.862, 9.041], [4.45, 1.598, 9.035], [5.206, 7.167, 7.227], [10.368, 9.468, 9.814], [5.641, 7.363, 8.792], [8.546, 9.056, 5.626], [7.261, 8.508, 14.822], [4.771, 2.083, 7.522], [7.656, 3.997, 5.931], [1.03, 4.86, 9.824], [1.164, 9.407, 5.788], [3.706, 4.853, 8.122], [9.131, 0.048, 6.029], [4.825, 4.932, 9.312], [3.899, 6.18, 7.187], [8.373, 3.599, 10.57], [9.299, 10.493, 7.659], [8.103, 3.906, 12.195], [0.335, 9.768, 18.896], [6.884, 7.588, 13.517], [9.624, 7.906, 7.745], [9.937, 10.246, 11.211], [6.956, 7.706, 16.18], [7.314, 9.459, 10.4], [6.306, 9.876, 9.35], [0.422, 7.996, 5.38], [3.968, 10.212, 10.966], [5.718, 6.404, 11.368], [4.981, 6.434, 9.95], [3.931, 3.467, 7.29], [6.352, 2.299, 7.39], [4.395, 0.877, 6.479], [0.125, 0.099, 5.322], [2.744, 9.601, 5.529], [8.321, 0.016, 11.045], [3.048, 9.601, 12.173], [9.46, 7.758, 6.11], [10.188, 9.432, 12.555], [7.792, 2.586, 6.736], [8.871, 6.288, 5.89], [7.97, 5.555, 12.233], [6.812, 3.072, 12.692], [6.832, 1.113, 17.919], [8.246, 1.367, 5.747], [2.327, 1.651, 13.756], [8.867, 2.793, 7.948], [2.121, 1.064, 9.882], [2.251, 5.004, 8.821], [7.91, 5.144, 8.271], [2.394, 6.969, 11.366], [3.472, 9.816, 8.302], [1.124, 6.066, 10.905], [3.493, 2.345, 16.448], [0.364, 5.591, 18.702], [1.521, 9.477, 22.675], [8.953, 0.948, 14.205], [2.061, 0.154, 12.911], [3.606, 1.083, 14.626], [6.247, 9.836, 14.805], [6.764, 5.979, 22.678], [3.199, 9.645, 19.055], [3.538, 4.385, 16.94], [1.836, 7.727, 20.858], [9.579, 9.482, 22.625], [9.575, 5.986, 22.632], [8.938, 2.459, 18.986], [10.129, 0.241, 16.657], [5.616, 0.729, 22.246], [4.366, 4.236, 20.665], [8.208, 5.982, 21.156], [9.293, 7.702, 17.472], [7.268, 7.675, 18.121], [4.366, 0.729, 20.66], [7.091, 4.231, 20.862], [9.294, 4.389, 18.392], [7.09, 0.73, 20.862], [3.261, 5.948, 19.099], [4.322, 5.989, 22.623], [8.174, 5.979, 19.057], [5.618, 6.404, 18.296], [5.62, 4.231, 22.249], [1.681, 10.2, 17.417], [7.09, 7.731, 20.864], [4.759, 4.554, 18.524], [1.839, 0.729, 20.858], [9.618, 0.731, 20.672], [9.578, 2.48, 22.626], [6.765, 9.481, 22.678], [1.836, 4.233, 20.852], [2.954, 9.478, 21.142], [4.323, 9.482, 22.615], [9.216, 0.487, 18.408], [4.015, 9.523, 15.159], [0.373, 0.729, 22.253], [9.617, 4.233, 20.673], [5.615, 7.73, 22.25], [2.561, 3.173, 14.716], [0.374, 4.23, 22.253], [8.051, 2.525, 16.078], [0.371, 7.728, 22.256], [1.857, 7.928, 17.779], [1.52, 5.976, 22.676], [8.155, 9.428, 19.068], [1.52, 2.483, 22.669], [4.282, 2.438, 18.59], [3.985, 0.235, 16.924], [4.999, 0.41, 18.631], [2.956, 5.981, 21.144], [8.206, 9.481, 21.154], [4.323, 2.482, 22.614], [9.664, 2.704, 14.945], [6.764, 2.48, 22.673], [5.674, 9.006, 18.514], [4.089, 7.978, 16.339], [8.208, 2.48, 21.152], [10.409, 10.136, 14.431], [2.955, 2.482, 21.14], [1.796, 9.576, 15.463], [10.029, 4.069, 16.53], [9.618, 7.728, 20.672], [1.86, 1.662, 17.392], [3.953, 7.747, 18.31], [0.195, 7.604, 18.788], [4.365, 7.729, 20.662], [8.89, 8.744, 14.803], [1.655, 5.451, 16.537], [7.656, 8.025, 11.048], [6.691, 3.862, 17.932], [2.846, 4.823, 13.688], [0.046, 1.239, 11.329], [10.3, 6.994, 15.456], [6.652, 1.324, 13.852]]}, "structure_after_r2SCAN": {"cell_angstrom": [10.5, 10.5, 28.0], "elements": "O O O O Si Si O Si Si Si Si O O Si O O O O Si O O O Si O O O Si Si O Si Si Si Si O O O O Si O O O Si O Si O O O O Si O O O O O O Si Si O Si O O O O O Si O O O O Si O O Hf O O O O O O O O O O O O O O Hf O Hf O Hf O O Hf O O O O O Hf Hf O Hf O O O O O Hf O Hf Hf Hf O Hf O Hf O Hf O O O O O O Hf Hf Hf O Hf O O O Hf Hf Hf O O O O Hf Hf O O Hg O O Hg O Hg Hg", "tags": "11100110101111110100100100100100010101110111101110000011010011101010010111211112112221122211221212112121222222211222121212121112221211212112111211111111", "positions_angstrom": [[2.627, 2.268, 12.211], [6.243, 2.207, 15.82], [2.115, 8.514, 11.47], [1.158, 9.436, 7.4], [10.282, 9.322, 8.206], [7.357, 6.76, 11.953], [1.264, 1.564, 14.497], [3.871, 9.848, 6.714], [1.54, 1.974, 11.009], [7.702, 5.45, 6.665], [3.547, 0.376, 9.509], [3.629, 6.801, 10.454], [1.177, 3.469, 10.631], [7.407, 2.244, 16.916], [4.281, 8.816, 13.073], [9.619, 3.48, 12.998], [6.388, 6.367, 6.466], [2.663, 6.519, 12.988], [8.786, 3.986, 9.058], [4.925, 8.612, 6.544], [10.165, 4.811, 9.109], [4.45, 1.598, 9.035], [5.206, 7.167, 7.227], [10.376, 9.474, 9.821], [5.641, 7.363, 8.792], [8.546, 9.056, 5.626], [7.702, 8.328, 14.675], [4.771, 2.083, 7.522], [7.656, 3.997, 5.931], [1.057, 4.852, 9.853], [1.164, 9.407, 5.788], [3.706, 4.853, 8.122], [9.131, 0.048, 6.029], [4.865, 4.898, 9.276], [3.899, 6.18, 7.187], [8.353, 3.455, 10.507], [9.299, 10.493, 7.659], [8.275, 3.792, 12.108], [0.874, 9.492, 18.763], [7.226, 7.416, 13.418], [9.624, 7.906, 7.745], [10.048, 10.219, 11.247], [7.424, 7.537, 16.05], [7.498, 9.392, 10.392], [6.433, 9.851, 9.424], [0.422, 7.996, 5.38], [4.005, 10.277, 10.94], [5.972, 6.27, 11.299], [5.09, 6.364, 9.957], [3.931, 3.467, 7.29], [6.352, 2.299, 7.39], [4.395, 0.877, 6.479], [0.125, 0.099, 5.322], [2.744, 9.601, 5.529], [8.41, -0.051, 11.201], [3.203, 9.512, 12.112], [9.46, 7.758, 6.11], [10.39, 9.393, 12.562], [7.792, 2.586, 6.736], [8.871, 6.288, 5.89], [8.249, 5.438, 12.15], [7.038, 3.008, 12.791], [7.471, 0.818, 17.736], [8.246, 1.367, 5.747], [2.743, 1.542, 13.677], [8.867, 2.793, 7.948], [2.098, 1.069, 9.8], [2.251, 5.004, 8.821], [7.91, 5.144, 8.271], [2.37, 6.929, 11.446], [3.472, 9.816, 8.302], [1.108, 6.099, 10.883], [4.196, 2.073, 16.231], [0.691, 5.278, 18.329], [2.051, 9.204, 22.518], [9.339, 0.835, 14.313], [2.242, -0.004, 13.013], [4.075, 0.873, 14.437], [6.713, 9.661, 14.604], [7.294, 5.705, 22.521], [3.741, 9.409, 18.852], [4.242, 4.118, 16.758], [2.366, 7.453, 20.701], [10.109, 9.208, 22.468], [10.105, 5.713, 22.476], [9.461, 2.223, 18.874], [10.691, -0.001, 16.572], [6.146, 0.456, 22.09], [4.896, 3.963, 20.508], [8.738, 5.709, 20.999], [9.783, 7.509, 17.31], [7.775, 7.449, 17.994], [4.896, 0.456, 20.503], [7.622, 3.958, 20.705], [9.516, 4.073, 18.041], [7.621, 0.457, 20.705], [3.788, 5.643, 18.928], [4.852, 5.716, 22.466], [8.671, 5.702, 18.88], [6.147, 6.139, 18.121], [6.15, 3.957, 22.093], [2.229, 10.003, 17.309], [7.62, 7.458, 20.708], [5.371, 4.292, 18.437], [2.369, 0.456, 20.701], [10.148, 0.457, 20.515], [10.108, 2.207, 22.47], [7.295, 9.208, 22.521], [2.366, 3.96, 20.696], [3.484, 9.205, 20.985], [4.853, 9.208, 22.458], [9.721, 0.24, 18.292], [4.449, 9.28, 14.983], [0.903, 0.455, 22.096], [10.147, 3.96, 20.516], [6.146, 7.457, 22.094], [3.226, 3.0, 14.573], [0.904, 3.956, 22.097], [8.913, 2.571, 16.364], [0.901, 7.454, 22.099], [2.369, 7.599, 17.65], [2.05, 5.702, 22.519], [8.682, 9.173, 18.928], [2.051, 2.209, 22.512], [5.025, 2.175, 18.346], [4.628, 0.008, 16.726], [5.562, 0.13, 18.484], [3.486, 5.707, 20.988], [8.736, 9.207, 20.997], [4.853, 2.208, 22.457], [10.066, 2.623, 14.668], [7.295, 2.207, 22.517], [6.202, 8.738, 18.378], [4.601, 7.76, 16.178], [8.738, 2.207, 20.996], [10.908, 10.036, 14.378], [3.485, 2.209, 20.983], [2.319, 9.406, 15.385], [10.371, 4.474, 15.902], [10.148, 7.454, 20.515], [2.533, 1.464, 17.238], [4.462, 7.481, 18.126], [0.675, 7.411, 18.612], [4.895, 7.456, 20.505], [9.378, 8.427, 14.683], [2.298, 4.739, 17.201], [7.898, 7.924, 10.938], [7.293, 3.614, 17.847], [2.963, 4.779, 13.75], [0.171, 1.211, 11.413], [9.994, 6.422, 15.248], [7.022, 1.075, 13.576]]}, "run_times": ["melt and quench of 2 cells with the learned potential PET-MAD, 64 runs (152 atoms): 1,968 to 5,319 s each on 4 vCPUs (AMD EPYC, Intel Xeon).", "r²SCAN relaxation, 122 runs (152 atoms): 125 to 1,780 s each on 16 vCPUs (AMD EPYC, Intel Xeon).", "HSE06 single point, 4 runs (152 atoms): 335 to 426 s each on 16 vCPUs (AMD EPYC)."]}